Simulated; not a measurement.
{"formula": "C10H6F2N4", "space_group": "P-1", "property": "Bader charges", "method": {"name": "r²SCAN+rVV10, with Bader's analysis of the density", "program": "our DFT code", "known_error": "In our tests on over 100 crystals, our DFT code's and VASP's mean charges of an element differed by 0.01 e in the median, and by about 0.3 e at most, in perchlorates, where our DFT code's match a calculation with all the electrons."}, "notes": ["Sites are numbered by element in the order of the structure's list, and are given only where an element's atoms differ by 0.05 e or more.", "A Bader charge is not an oxidation state: in a salt it's usually smaller, and in an alloy it also counts how the atoms share the space.", "Our own script averages the atoms' charges, and gives any maximum of the density on a bond between two like atoms of a non-metal or metalloid to those atoms."], "caution": "The crystal's structure or ground state is in some doubt; see the notes after the results.", "values": {"mean_charges_e": {"C": 0.53, "H": 0.19, "N": -1.28, "F": -0.68}, "charges_of_unlike_sites_e": {"C1": 0.15, "C2": 0.59, "C3": 0.38, "C4": 0.92, "C5": 0.58, "C6": 0.62, "C7": 0.39, "C8": 0.15, "C9": 0.62, "C10": 0.93, "H1": 0.07, "H2": 0.03, "H3": 0.48, "H4": 0.05, "H5": 0.48, "H6": 0.06}, "mean_basin_volumes_Å3": {"C": 8.4, "H": 5.3, "N": 17.3, "F": 15.1}}, "structure": {"cell": {"a": 5.022, "b": 8.49, "c": 10.784, "alpha": 77.04, "beta": 84.23, "gamma": 76.84}, "sites": [["C", "2i", 0.02, 0.4936, 0.3134], ["C", "2i", 0.0257, 0.3337, 0.6989], ["C", "2i", 0.1528, 0.9866, 0.7592], ["C", "2i", 0.1575, 0.5973, 0.608], ["C", "2i", 0.1584, 0.7543, 0.2186], ["C", "2i", 0.2446, 0.4073, 0.2484], ["C", "2i", 0.2539, 0.0776, 0.6325], ["C", "2i", 0.38, 0.6638, 0.1559], ["C", "2i", 0.4217, 0.4904, 0.1722], ["C", "2i", 0.4381, 0.2531, 0.9271], ["H", "2i", 0.1299, 0.8649, 0.7517], ["H", "2i", 0.13, 0.0712, 0.5562], ["H", "2i", 0.2169, 0.985, 0.1319], ["H", "2i", 0.3, 0.9705, 0.8317], ["H", "2i", 0.3706, 0.3077, 0.5782], ["H", "2i", 0.4667, 0.022, 0.6115], ["N", "2i", 0.114, 0.9208, 0.2045], ["N", "2i", 0.2398, 0.2482, 0.6388], ["N", "2i", 0.2911, 0.1811, 0.9943], ["N", "2i", 0.3054, 0.6717, 0.5438], ["F", "2i", 0.2847, 0.2423, 0.2682], ["F", "2i", 0.3575, 0.5904, 0.8857]], "relaxed_in": "r²SCAN+rVV10", "starting_structure": "a measured one from the Crystallography Open Database"}, "ground_state": {"method": "r²SCAN+rVV10", "program": "our DFT code", "energy_above_hull_meV_per_atom": 348, "magnetic_order": "none"}, "notes_on_the_results": {"notes": ["The remaining notes are on the crystal's structure and ground state.", "Its volume ends 8% smaller than in the measured structure from which it began. The calculation leaves out thermal and zero-point expansion.", "In our tests on crystals of molecules, so narrow a gap in r²SCAN+rVV10 was typically 25 to 40% narrower than HSE06's, which may itself be too narrow."]}, "run_times": {"this_property": ["Our DFT code, r²SCAN+rVV10 single point with Bader charges (44 atoms, 112 k-points): 26 s on 16 vCPUs (AMD EPYC)."]}}